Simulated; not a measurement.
{"formula": "Sr4Sn3O10", "space_group": "I4/mmm", "property": "Mössbauer parameters", "of": {"nucleus": "119Sn"}, "method": {"name": "r²SCAN", "program": "dft", "known_error": "In our tests its isomer shifts missed 27 measured ones by 0.12 mm/s on average, and its splittings were typically a quarter off, and too large for tin(II)."}, "notes": ["The parameters are for atoms at rest. The splitting has the sign of eQVzz, for the excited nucleus's tabulated quadrupole moment Q of −132 mb (Stone, IAEA, INDC(NDS)-0833, 2021). A site's number counts its element's sites in the structure's order.", "The isomer shift is against CaSnO₃ or SnO₂, from the density at the nucleus by a straight line that is fitted to measured shifts. How well it ranks similar crystals hasn't been tested.", "Spin–orbit coupling is left out, which can move the gradients at and beside Sn. In our tests it moved some heavy elements' by next to nothing, and Bi's in Bi₂Se₃ by over half.", "The remaining notes are on the crystal's structure and ground state.", "The gap in r²SCAN is typically 20 to 30% too narrow, by our tests."], "values": {"sites": {"Sn1": {"isomer_shift_mm_per_s": -0.07, "quadrupole_splitting_mm_per_s": 0.06, "Vzz_1e21_V_per_m2": -0.76, "asymmetry": 0, "Vzz_axis": "along c (towards a neighbouring O)"}, "Sn2": {"isomer_shift_mm_per_s": 0.01, "quadrupole_splitting_mm_per_s": 0.29, "Vzz_1e21_V_per_m2": -3.48, "asymmetry": 0, "Vzz_axis": "along c (towards a neighbouring O)"}}, "mean_isomer_shift_mm_per_s": -0.02}, "structure": {"cell": {"a": 4.063, "c": 28.777}, "sites": [["Sr", "4e", 0, 0, 0.2963], ["Sr", "4e", 0, 0, 0.4304], ["Sn", "2a", 0, 0, 0], ["Sn", "4e", 0, 0, 0.1416], ["O", "4c", 0, 0.5, 0], ["O", "4e", 0, 0, 0.0706], ["O", "4e", 0, 0, 0.2127], ["O", "8g", 0, 0.5, 0.14]], "relaxed_in": "r²SCAN", "starting_structure": "a calculated one from the Open Quantum Materials Database"}, "ground_state": {"method": "r²SCAN", "program": "dft", "energy_above_hull_meV_per_atom": 20, "magnetic_order": "none"}, "notes_on_the_results": {"notes": ["By Löwdin's projections, Sn1's valence shell holds 0.71 s and 1.51 p electrons, of which the p orbital along the axis of Vzz holds 0.51 electrons, and the two across it 0.50 each on average; Sn2's valence shell holds 0.72 s and 1.52 p electrons, of which the p orbital along the axis of Vzz holds 0.51 electrons, and the two across it 0.50 each on average. These counts move charge from anions to cations, so they compare only between sites with like neighbours, and to about 0.03 electron. So small an imbalance says little about the gradient. In a few test crystals an s electron was worth about +3.6 mm/s of shift, and a p electron −0.4."]}, "run_times": {"this_property": ["r²SCAN single point with electric field gradients (17 atoms, 243 k-points): 8 s on 4 vCPUs (AMD EPYC).", "r²SCAN single point (17 atoms, 243 k-points): 11 s on 4 vCPUs (AMD EPYC).", "Together these used 76 vCPU-seconds."]}}